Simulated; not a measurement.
{"formula": "Li4MnV3O8", "space_group": "C2/m", "property": "orbital make-up of the electronic states", "method": {"name": "r²SCAN+U (U = 1.7 eV on Mn and 1 eV on V), with Löwdin's projections of the states", "program": "our DFT code", "known_error": "In our tests on eleven compounds of Cr to Ni, VASP's U, which acts on other orbitals than our DFT code's, gave the d states 1 to 9 points more of the valence edge, in one made the lowest empty state another band's, and moved the d states' centre up by up to 0.4 eV and the anion's p down by up to 0.6 in the five where those were compared, while another choice of orbitals often changes a share by 10 to 60% of itself."}, "notes": ["Our DFT code projects the states on free atoms' orbitals, made orthogonal by Löwdin's method, and our own script averages over energy, so counts and shares are approximate.", "A shell's centre is the mean energy of the middle 80% of its filled states, over all its element's atoms, and its marks are the means around their 10% and 90% points. Its count includes its share of the bonds, so a formally empty shell has one too.", "What a shell has below the lowest energy that is counted, as in the 2s bands of N, O and F, is left out, so its count can be short.", "Energies are from the valence-band top, and states are counted down to −12 eV. A shell may have gaps between its marks, so its centre is a mean and needn't be a level. Weight in a distant band can pull a mark far out, and the centre too.", "The U lowers the filled states of the shell that it acts on and raises the empty ones, so these figures depend on its size.", "The shares of the highest filled and the lowest empty state are means over any states that are degenerate with them. Those within 0.3 eV can differ, since a flatter band nearby can outweigh that state.", "The rest of the states lies in shells that aren't named, such as most elements' outer s, or in no orbital, as between the atoms. Most metals' empty p shells aren't projected on, so their neighbours' counts and shares take in part of that weight.", "The remaining notes are on the crystal's structure and ground state.", "In our tests on oxides, the gap in r²SCAN with a U missed measured ones by 0.5 eV on average, and was about as often too wide as too narrow.", "r²SCAN+U can choose the wrong magnetic order, or give one to a crystal that really has none."], "caution": "The crystal's structure or ground state is in some doubt; see the notes after the results.", "values": {"filled_shells": {"Mn 3d": {"electrons_per_atom": 5.0, "centre_eV": -4.79, "lower_mark_eV": -6.9, "upper_mark_eV": -1.9}, "V 3d": {"electrons_per_atom": 3.2, "centre_eV": -2.67, "lower_mark_eV": -6.1, "upper_mark_eV": -0.3}, "O 2p": {"electrons_per_atom": 5.1, "centre_eV": -4.54, "lower_mark_eV": -6.3, "upper_mark_eV": -2.7}}, "shares_within_0.3_eV_of_the_valence_band_top_percent": {"V 3d": 71, "O 2p": 27, "Mn 3d": 1, "the rest": 2}, "shares_within_0.3_eV_of_the_conduction_band_bottom_percent": {"Mn 3d": 50, "O 2p": 34, "V 3d": 10, "the rest": 6}, "shares_of_the_highest_filled_state_percent": {"V 3d": 64, "O 2p": 34, "the rest": 2}, "shares_of_the_lowest_empty_state_percent": {"Mn 3d": 56, "O 2p": 35, "V 3d": 1, "the rest": 8}, "other_spins_edge_below_the_valence_band_top_eV": 0.22, "other_spins_edge_above_the_conduction_band_bottom_eV": 0.16, "top_and_bottom_have_opposite_spins": true}, "structure": {"cell": {"a": 10.381, "b": 5.78, "c": 5.832, "beta": 124.54}, "sites": [["Li", "2a", 0, 0, 0], ["Li", "2b", 0, 0.5, 0], ["Li", "4f", 0.25, 0.25, 0.5], ["Mn", "2c", 0, 0, 0.5], ["V", "2d", 0, 0.5, 0.5], ["V", "4e", 0.25, 0.25, 0], ["O", "4i", 0.2575, 0, 0.773], ["O", "4i", 0.2558, 0, 0.2433], ["O", "8j", 0.0062, 0.2439, 0.7369]], "relaxed_in": "r²SCAN+U (U = 1.7 eV on Mn and 1 eV on V)", "starting_structure": "a calculated one from the Materials Project"}, "ground_state": {"method": "r²SCAN+U", "program": "our DFT code", "energy_above_hull_meV_per_atom": 33, "magnetic_order": "ferrimagnetic", "kind_of_order_is_decided_in_this_method": false}, "notes_on_the_results": {"notes": ["The remaining notes are on the crystal's structure and ground state.", "The magnetic order is undecided, since the lowest states are too close to rank with confidence.", "Against the structure on which the magnetic orders were first compared, the lowest one's relaxation shifts atoms by up to 0.06 Å.", "The electrons with a U may settle in several states, and this is the lowest that a search found in this cell."]}, "run_times": {"this_property": ["Our DFT code, r²SCAN+U single point with density of states (16 atoms, 294 k-points, 2,028-point k-mesh for the density of states, spin-polarised): 52 s on 16 vCPUs (AMD EPYC)."]}}